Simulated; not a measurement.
{"formula": "MoO3", "space_group": "P6_3", "property": "Bader charges", "method": {"name": "r²SCAN, with Bader's analysis of the density", "program": "our DFT code", "known_error": "In our tests on over 100 crystals, our DFT code's and VASP's mean charges of an element differed by 0.01 e in the median, and by about 0.3 e at most, in perchlorates, where our DFT code's match a calculation with all the electrons."}, "notes": ["A Bader charge is not an oxidation state: in a salt it's usually smaller, and in an alloy it also counts how the atoms share the space.", "Our own script averages the atoms' charges, and gives any maximum of the density on a bond between two like atoms of a non-metal or metalloid to those atoms.", "The remaining notes are on the crystal's structure and ground state.", "The gap in r²SCAN is typically 20 to 30% too narrow, by our tests."], "caution": "The crystal's structure or ground state is in some doubt; see the notes after the results.", "structure": {"cell": {"a": 4.937, "c": 4.629}, "sites": [["Mo", "2b", "1/3", "2/3", 0], ["O", "6c", 0.0007, 0.3733, 0.8224]], "relaxed_in": "r²SCAN", "starting_structure": "a calculated one from the Alexandria database"}, "values": {"mean_charges_e": {"Mo": 2.84, "O": -0.95}, "mean_basin_volumes_Å3": {"Mo": 9.0, "O": 13.3}}, "ground_state": {"method": "r²SCAN", "program": "our DFT code", "energy_above_hull_meV_per_atom": 52, "magnetic_order": "none"}, "notes_on_the_results": {"notes": ["The remaining notes are on the crystal's structure and ground state.", "The crystal lies 52 meV per atom above another structure of this formula, one from the Materials Project in space group P2_1/c.", "Another structure of this formula, a measured one (COD 9014987) in space group Pnma, lies 24 meV per atom below the crystal."]}, "run_times": {"this_property": ["Our DFT code, r²SCAN single point with Bader charges (8 atoms, 8×8×8 k-mesh): 12 s on 4 vCPUs (AMD EPYC)."]}}